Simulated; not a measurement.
{"formula": "Mg14MnBi", "space_group": "P-6m2", "property": "orbital make-up of the electronic states", "method": {"name": "r²SCAN, with Löwdin's projections of the states", "program": "our DFT code", "known_error": "In our tests on 61 crystals, our DFT code and VASP agreed within 0.05 eV on a centre and 1 point on a share nine times in ten, but another choice of orbitals often changes a share by 10 to 60% of itself, and typically moves a centre by 0.1 eV, or by 0.3 for an early metal's d and 0.7 for a metal's p."}, "notes": ["Our DFT code projects the states on free atoms' orbitals, made orthogonal by Löwdin's method, and our own script averages over energy, so counts and shares are approximate.", "A shell's centre is the mean energy of the middle 80% of its filled states, over all its element's atoms, and its marks are the means around their 10% and 90% points. Its count includes its share of the bonds, so a formally empty shell has one too.", "Energies are from the Fermi level, and states are counted down to −12 eV, or −17 for Bi 6s and Bi 6p. A shell may have gaps between its marks, so its centre is a mean and needn't be a level. Weight in a distant band can pull a mark far out, and the centre too.", "Densities of states are of both spins, and are converged to about 5%, except beside narrow peaks and in dips. Those at the Fermi level are averaged over about 0.1 eV, so beside a steep edge they take in its tail.", "These states are calculated without spin–orbit coupling, which would split Bi 6p.", "The remaining notes are on the crystal's structure and ground state.", "r²SCAN can give a metal moments that are too large, or that the real one lacks, and can choose the wrong order."], "caution": "Some of these results are doubtful; see the notes after them.", "structure": {"cell": {"a": 6.343, "c": 10.293}, "sites": [["Mg", "2g", 0, 0, 0.2491], ["Mg", "3j", 0.8336, 0.1664, 0], ["Mg", "3k", 0.8335, 0.1665, 0.5], ["Mg", "6n", 0.4995, 0.5005, 0.2406], ["Mn", "1c", "1/3", "2/3", 0], ["Bi", "1d", "1/3", "2/3", 0.5]], "relaxed_in": "r²SCAN", "starting_structure": "a calculated one from the Alexandria database"}, "values": {"filled_shells": {"Mn 3d": {"electrons_per_atom": 5.6, "centre_eV": -3.52, "lower_mark_eV": -4.0, "upper_mark_eV": -1.5}, "Bi 6s": {"electrons_per_atom": 2.0, "centre_eV": -11.5, "lower_mark_eV": -11.8, "upper_mark_eV": -6.5}, "Bi 6p": {"electrons_per_atom": 4.7, "centre_eV": -3.38, "lower_mark_eV": -5.6, "upper_mark_eV": -1.0}}, "states_at_the_fermi_level_per_eV_per_atom": 0.42, "mean_states_per_eV_per_atom_in_ranges_from_the_fermi_level": {"−1.5 to 0 eV": 0.39, "−0.3 to 0 eV": 0.42, "0 to 0.3 eV": 0.39, "0 to 1.5 eV": 0.46}, "shares_at_the_fermi_level_percent": {"Mn 3d": 12, "Bi 6p": 6, "the rest": 82}, "states_at_the_fermi_level_per_eV_per_atom_of_its_element": {"Mn 3d": 0.81, "Bi 6s": 0.01, "Bi 6p": 0.39}}, "ground_state": {"method": "r²SCAN", "program": "our DFT code", "energy_above_hull_meV_per_atom": 57, "magnetic_order": "antiferromagnetic"}, "notes_on_the_results": {"notes": ["Within 1.5 eV of the Fermi level the density of states, per eV and atom and averaged over about 0.1 eV, is highest (0.62) at the upper end of that range. Within 1.5 eV of the Fermi level it is lowest (0.31) at −0.85 eV.", "The rest of the states lies in shells that aren't named, such as most elements' outer s, or in no orbital, as between the atoms. At the Fermi level it is so large that the named shells are a poor description. Most metals' empty p shells aren't projected on, so their neighbours' counts and shares take in part of that weight."]}, "run_times": {"this_property": ["Our DFT code, r²SCAN single point with density of states (32 atoms, 147 k-points, 576-point k-mesh for the density of states, spin-polarised): 4.2 min on 16 vCPUs (Intel Xeon)."]}}